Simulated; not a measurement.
{"formula": "CsSnCl3", "space_group": "Pm-3m", "property": "the gap in a hybrid made for molecules, with unscreened exchange at long range", "method": {"name": "a long-range corrected hybrid, starting from the crystal as relaxed in r²SCAN+rVV10", "program": "dft", "settings": {"hybrid": "CAM-B3LYP"}, "run_in": "CAM-B3LYP", "as_run": ["The DFT code calculated the crystal as relaxed in r²SCAN+rVV10, with no atom moved, in CAM-B3LYP, which has 19% exact exchange at short range and 65% at long range, with parameters fitted to molecules."], "in_general": "CAM-B3LYP (Yanai et al., 2004) and LC-ωPBE (Vydrov and Scuseria, 2006) lack a crystal's screening. Spin–orbit coupling and zero-point motion are left out. Allowing for those, in our tests CAM-B3LYP's gaps were 1 to 3 eV too wide in semiconductors and main-group oxides, and LC-ωPBE's 4 to 5, reaching 5 and 7 with partly filled d shells. CAM-B3LYP was within about 1 eV in alkali halides and alkaline-earth fluorides. The DFT code gives the levels and the moments. Our own scripts find the band edges, taking levels between the k-mesh's points from a like hybrid of shorter range."}, "notes": ["The DFT code calculated the crystal as relaxed in r²SCAN+rVV10, with no atom moved, in CAM-B3LYP, which has 19% exact exchange at short range and 65% at long range, with parameters fitted to molecules."], "structure": {"cell": {"a": 5.521}, "sites": [["Cs", "1a", 0, 0, 0], ["Sn", "1b", 0.5, 0.5, 0.5], ["Cl", "3c", 0, 0.5, 0.5]], "relaxed_in": "r²SCAN+rVV10", "starting_structure": "a calculated one from the Materials Project"}, "values": {"band_gap_by_CAM-B3LYP_in_eV": 3.62}, "notes_on_the_results": {"notes": ["Band gap (CAM-B3LYP): 3.62 eV, direct, at R. r²SCAN+rVV10's own gap is 0.81 eV, and direct."]}, "run_times": {"this_calculation": ["CAM-B3LYP single point (5 atoms, 5×5×5 k-mesh): 11 s on 16 vCPUs (AMD EPYC).", "The DFT code, double-range-separated hybrid single point with band energies (5 atoms, 5×5×5 k-mesh, bands at 1 k-point): 31 s on 16 vCPUs (Intel Xeon).", "Together these used 11 vCPU-minutes."]}}